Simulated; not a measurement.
{"series": "Capture at the (0/-1) level of Si_Ga in zinc-blende GaAs, alone and with a neighbouring defect", "what_changes": "the neighbour", "about": "These values are gathered from the members' own records, and the series may have further members that aren't given here. A pair of members is compared in the methods that have both. The methods disagree on it if two put it in opposite orders, each by more than any stated margin, and it's otherwise too close to tell if one is within that margin. Signs are counted likewise. A percentage is null where the mean size is within the margin. Agreement between methods doesn't show that they're right.", "quantities": [{"quantity": "the level above the valence band, in eV", "methods_and_checks": ["DFT, in supercells of 120 to 224 sites, with the screened hybrid HSE06, r²SCAN with 1/ε∞ of exact exchange (DD-r²SCAN), the middle-range hybrid HISS and plain r²SCAN. Each has its own band edges and its own curves, along the line between the two charges' minima. A small v is a vacancy. HSE06's levels passed their lab check, missing 55 measured ones, mostly in Si, Ge and GaN, by 0.13 eV on average (10% of the gap), while HISS's and r²SCAN's failed it. HSE06's differences within a host missed by 0.14 eV, nearly their own mean size, its only three in oxides were about 0.4 eV too shallow, and no gate oxide or silicon nitride was checked."], "members": [{"member": "Si_Ga–v_As", "note": "Its own record has further notes. The search for starts, in HSE06 or r²SCAN, met a state well under its own lowest Si_Ga–v_As(-1), at this charge or another, in which the host had rearranged further or another defect had formed. That state wasn't taken as a start.", "HSE06": 1.13, "DD-r²SCAN": 1.09, "HISS": 1.38, "r²SCAN": 0.87}, {"member": "Si_Ga–v_Ga", "note": "Its own record has further notes.", "HSE06": 0.22, "DD-r²SCAN": 0.25}, {"member": "Cu_Ga–Si_Ga", "DD-r²SCAN": 0.37, "HISS": 0.36, "r²SCAN": 0.25}]}, {"quantity": "the mean of the two charges' relaxation energies, in eV", "methods_and_checks": ["DFT, in supercells of 120 to 224 sites, with the screened hybrid HSE06, r²SCAN with 1/ε∞ of exact exchange (DD-r²SCAN), the middle-range hybrid HISS and plain r²SCAN. Each has its own band edges and its own curves, along the line between the two charges' minima. A small v is a vacancy. These missed their lab check: 20 in HSE06, mostly in GaN, were too large by 0.17 eV on average (53% of their mean), as an offset and not a factor, though changes within a host were good to 28%."], "members": [{"member": "Si_Ga–v_As", "note": "Its own record has further notes."}, {"member": "Si_Ga–v_Ga", "note": "Its own record has further notes. HSE06's and DD-r²SCAN's rest on an extended curve."}, {"member": "Cu_Ga–Si_Ga"}]}, {"quantity": "the classical barrier to capturing an electron, in eV, where the level is in the gap and the curves give one under 2.5", "methods_and_checks": ["DFT, in supercells of 120 to 224 sites, with the screened hybrid HSE06, r²SCAN with 1/ε∞ of exact exchange (DD-r²SCAN), the middle-range hybrid HISS and plain r²SCAN. Each has its own band edges and its own curves, along the line between the two charges' minima. A small v is a vacancy. These missed their lab check: half of 16 in HSE06 were 0.12 to 2.3 eV where the measured activation energy is under 0.09, so a high one doesn't show that the real capture is slow."], "members": [{"member": "Si_Ga–v_As", "note": "Its own record has further notes.", "HSE06": 0.04, "DD-r²SCAN": 0.03, "HISS": 0.02}, {"member": "Si_Ga–v_Ga", "note": "Its own record has further notes. HSE06's is 1.3 to 2.3, by where the extension begins. HISS's rests on an extended curve. In HSE06 the range of the electron's barrier includes an extension from a point at which two orbitals seem to mix, which tends to be too high."}, {"member": "Cu_Ga–Si_Ga"}]}, {"quantity": "the classical barrier to capturing a hole, in eV, where the level is in the gap and the curves give one under 2.5", "methods_and_checks": ["DFT, in supercells of 120 to 224 sites, with the screened hybrid HSE06, r²SCAN with 1/ε∞ of exact exchange (DD-r²SCAN), the middle-range hybrid HISS and plain r²SCAN. Each has its own band edges and its own curves, along the line between the two charges' minima. A small v is a vacancy. These missed their lab check: half of 16 in HSE06 were 0.12 to 2.3 eV where the measured activation energy is under 0.09, so a high one doesn't show that the real capture is slow."], "members": [{"member": "Si_Ga–v_As", "note": "Its own record has further notes. HSE06's is not found, as the level stops moving."}, {"member": "Si_Ga–v_Ga", "note": "Its own record has further notes. HSE06's, DD-r²SCAN's, HISS's and r²SCAN's rest on an extended curve.", "HSE06": 0.01, "DD-r²SCAN": 0.02, "HISS": 0.06, "r²SCAN": 0.02}, {"member": "Cu_Ga–Si_Ga", "note": "HSE06's, DD-r²SCAN's, HISS's and r²SCAN's rest on an extended curve."}]}]}